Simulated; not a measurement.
{"series": "C on Al in AlP", "what_changes": "the dopant's concentration, and with it the shape of its ordered array", "about": "These values are gathered from the members' own records, and the series may have further members that aren't given here. A pair of members is compared in the methods that have both. The methods disagree on it if two put it in opposite orders, each by more than any stated margin, and it's otherwise too close to tell if one is within that margin. Signs are counted likewise. A percentage is null where the mean size is within the margin. Agreement between methods doesn't show that they're right.", "quantities": [{"quantity": "free electrons for each dopant, with holes negative", "methods_and_checks": ["Plane-wave PAW calculations in VASP 6.6.1 (our patched build) of ordered supercells with the undoped lattice, on r²SCAN's structures (with rVV10 in a layered host), with no spin–orbit coupling. Our own script unfolds their bands onto the host's."], "members": [{"member": "1.56% of the Al sites (3.8×10²⁰ cm⁻³)", "note": "In r²SCAN, TASK and LAK it has a moment. In TASK and LAK other states lie between the host's edges, so the cell's own gap is narrower.", "r²SCAN": 0.0, "TASK": 0.0, "LAK": 0.0}, {"member": "3.12% of the Al sites (7.6×10²⁰ cm⁻³)", "note": "In HSE06, r²SCAN, TASK and LAK it has a moment. In HSE06, TASK and LAK other states lie between the host's edges, so the cell's own gap is narrower.", "HSE06": 0.0, "r²SCAN": 0.0, "TASK": 0.0, "LAK": 0.0}, {"member": "6.25% of the Al sites (1.5×10²¹ cm⁻³)", "note": "In HSE06, r²SCAN, TASK and LAK it has a moment. In HSE06, TASK and LAK other states lie between the host's edges, so the cell's own gap is narrower.", "HSE06": 0.0, "r²SCAN": 0.0, "TASK": 0.0, "LAK": 0.0}], "agreement": {"margin": 0.15, "all methods": {"on_each_member's_sign": {"agree": 0, "disagree": 0, "too_close_to_tell": 3}, "on_each_pair's_order": {"agree": 0, "disagree": 0, "too_close_to_tell": 3}}, "TASK against r²SCAN": {"on_each_member's_sign": {"agree": 0, "disagree": 0, "too_close_to_tell": 3}, "on_each_pair's_order": {"agree": 0, "disagree": 0, "too_close_to_tell": 3}, "mean_difference": 0.0, "mean_absolute_difference_as_percent_of_the_mean_size": null, "mean_absolute_difference_in_changes_between_members_as_percent_of_their_mean_size": null}, "LAK against r²SCAN": {"on_each_member's_sign": {"agree": 0, "disagree": 0, "too_close_to_tell": 3}, "on_each_pair's_order": {"agree": 0, "disagree": 0, "too_close_to_tell": 3}, "mean_difference": 0.0, "mean_absolute_difference_as_percent_of_the_mean_size": null, "mean_absolute_difference_in_changes_between_members_as_percent_of_their_mean_size": null}, "HSE06 against r²SCAN": {"on_each_member's_sign": {"agree": 0, "disagree": 0, "too_close_to_tell": 2}, "on_each_pair's_order": {"agree": 0, "disagree": 0, "too_close_to_tell": 1}, "mean_difference": 0.0, "mean_absolute_difference_as_percent_of_the_mean_size": null, "mean_absolute_difference_in_changes_between_members_as_percent_of_their_mean_size": null}}}, {"quantity": "the gap between the cell's own filled and empty bands, at the undoped lattice, in eV", "methods_and_checks": ["Plane-wave PAW calculations in VASP 6.6.1 (our patched build) of ordered supercells with the undoped lattice, on r²SCAN's structures (with rVV10 in a layered host), with no spin–orbit coupling. Our own script unfolds their bands onto the host's. It's over the k-points that were run, and counts the dopant's own bands. It's negative where they overlap, and isn't given where the carriers are clearly free or a band is partly filled."], "members": [{"member": "1.56% of the Al sites (3.8×10²⁰ cm⁻³)", "note": "In r²SCAN, TASK and LAK it has a moment. In TASK and LAK other states lie between the host's edges, so the cell's own gap is narrower.", "TASK": 0.055, "LAK": 0.07}, {"member": "3.12% of the Al sites (7.6×10²⁰ cm⁻³)", "note": "In HSE06, r²SCAN, TASK and LAK it has a moment. In HSE06, TASK and LAK other states lie between the host's edges, so the cell's own gap is narrower.", "HSE06": 0.179, "TASK": 0.022, "LAK": 0.022}, {"member": "6.25% of the Al sites (1.5×10²¹ cm⁻³)", "note": "In HSE06, r²SCAN, TASK and LAK it has a moment. In HSE06, TASK and LAK other states lie between the host's edges, so the cell's own gap is narrower.", "HSE06": 0.232, "TASK": 0.058, "LAK": 0.044}], "agreement": {"margin": 0.01, "all methods": {"on_each_member's_sign": {"agree": 3, "disagree": 0}, "on_each_pair's_order": {"agree": 2, "disagree": 0, "too_close_to_tell": 1}}, "LAK against TASK": {"on_each_member's_sign": {"agree": 3, "disagree": 0}, "on_each_pair's_order": {"agree": 2, "disagree": 0, "too_close_to_tell": 1}, "mean_difference": 0.000333, "mean_absolute_difference_as_percent_of_the_mean_size": 21.5, "mean_absolute_difference_in_changes_between_members_as_percent_of_their_mean_size": 80.6}, "HSE06 against TASK": {"on_each_member's_sign": {"agree": 2, "disagree": 0}, "on_each_pair's_order": {"agree": 1, "disagree": 0}, "mean_difference": 0.166, "mean_absolute_difference_as_percent_of_the_mean_size": 413.8, "mean_absolute_difference_in_changes_between_members_as_percent_of_their_mean_size": 47.2}}}, {"quantity": "the change in the gap between the host's band edges, at the undoped lattice, in eV", "methods_and_checks": ["Plane-wave PAW calculations in VASP 6.6.1 (our patched build) of ordered supercells with the undoped lattice, on r²SCAN's structures (with rVV10 in a layered host), with no spin–orbit coupling. Our own script unfolds their bands onto the host's. None of these functionals has the carriers' dynamical screening, which narrows a real doped crystal's gap, and only the hybrid has part of their exchange. The gap's narrowing by carriers missed our check: for Si in β-Ga₂O₃ and Zn in GaAs, HSE06 gave only about 12% of that inferred from measurements, and the meta-GGAs about 5%. For 11 isovalent dopants in tetrahedral hosts and In₂O₃, HSE06's change of gap, with the lattice free, always had the measured sign, and a median error of 0.02 eV, or 18% (15 to 34% in the meta-GGAs). It missed our check on the differences between one host's dopants. The array's shape matters. For 147 dopants in two shapes of cell, scaled to one concentration, r²SCAN's change of gap differed by a median of 0.012 eV (28% of it), and for one in ten by over 0.04 eV, or more than its own size. The edges are the host's own, at Γ and at X, and each is the mean of any states that the dopant splits, at one k-point of the cell. Its own states, a split-off one or another valley may lie further into the gap."], "members": [{"member": "1.56% of the Al sites (3.8×10²⁰ cm⁻³)", "note": "In r²SCAN, TASK and LAK it has a moment. In TASK and LAK other states lie between the host's edges, so the cell's own gap is narrower.", "r²SCAN": -0.018, "TASK": -0.026, "LAK": -0.024}, {"member": "3.12% of the Al sites (7.6×10²⁰ cm⁻³)", "note": "In HSE06, r²SCAN, TASK and LAK it has a moment. In HSE06, TASK and LAK other states lie between the host's edges, so the cell's own gap is narrower.", "HSE06": -0.026, "r²SCAN": -0.03, "TASK": -0.046, "LAK": -0.04}, {"member": "6.25% of the Al sites (1.5×10²¹ cm⁻³)", "note": "In HSE06, r²SCAN, TASK and LAK it has a moment. In HSE06, TASK and LAK other states lie between the host's edges, so the cell's own gap is narrower.", "HSE06": -0.057, "r²SCAN": -0.066, "TASK": -0.095, "LAK": -0.079}], "agreement": {"margin": 0.01, "all methods": {"on_each_member's_sign": {"agree": 3, "disagree": 0}, "on_each_pair's_order": {"agree": 3, "disagree": 0}}, "TASK against r²SCAN": {"on_each_member's_sign": {"agree": 3, "disagree": 0}, "on_each_pair's_order": {"agree": 3, "disagree": 0}, "mean_difference": -0.0177, "mean_absolute_difference_as_percent_of_the_mean_size": 46.5, "mean_absolute_difference_in_changes_between_members_as_percent_of_their_mean_size": 43.7}, "LAK against r²SCAN": {"on_each_member's_sign": {"agree": 3, "disagree": 0}, "on_each_pair's_order": {"agree": 3, "disagree": 0}, "mean_difference": -0.00967, "mean_absolute_difference_as_percent_of_the_mean_size": 25.4, "mean_absolute_difference_in_changes_between_members_as_percent_of_their_mean_size": 14.6}, "HSE06 against r²SCAN": {"on_each_member's_sign": {"agree": 2, "disagree": 0}, "on_each_pair's_order": {"agree": 1, "disagree": 0}, "mean_difference": 0.0065, "mean_absolute_difference_as_percent_of_the_mean_size": 13.5, "mean_absolute_difference_in_changes_between_members_as_percent_of_their_mean_size": 13.9}}}, {"quantity": "the change in the gap once the lattice is free, in eV", "methods_and_checks": ["Plane-wave PAW calculations in VASP 6.6.1 (our patched build) of ordered supercells with the undoped lattice, on r²SCAN's structures (with rVV10 in a layered host), with no spin–orbit coupling. Our own script unfolds their bands onto the host's. None of these functionals has the carriers' dynamical screening, which narrows a real doped crystal's gap, and only the hybrid has part of their exchange. The gap's narrowing by carriers missed our check: for Si in β-Ga₂O₃ and Zn in GaAs, HSE06 gave only about 12% of that inferred from measurements, and the meta-GGAs about 5%. For 11 isovalent dopants in tetrahedral hosts and In₂O₃, HSE06's change of gap, with the lattice free, always had the measured sign, and a median error of 0.02 eV, or 18% (15 to 34% in the meta-GGAs). It missed our check on the differences between one host's dopants. The array's shape matters. For 147 dopants in two shapes of cell, scaled to one concentration, r²SCAN's change of gap differed by a median of 0.012 eV (28% of it), and for one in ten by over 0.04 eV, or more than its own size. The edges are the host's own, at Γ and at X, and each is the mean of any states that the dopant splits, at one k-point of the cell. Its own states, a split-off one or another valley may lie further into the gap. To that is added the undoped host's change of gap, in r²SCAN, under the strain that would free the doped cell."], "members": [{"member": "1.56% of the Al sites (3.8×10²⁰ cm⁻³)", "note": "In r²SCAN, TASK and LAK it has a moment. In TASK and LAK other states lie between the host's edges, so the cell's own gap is narrower.", "r²SCAN": -0.034, "TASK": -0.042, "LAK": -0.04}, {"member": "3.12% of the Al sites (7.6×10²⁰ cm⁻³)", "note": "In HSE06, r²SCAN, TASK and LAK it has a moment. In HSE06, TASK and LAK other states lie between the host's edges, so the cell's own gap is narrower.", "HSE06": -0.057, "r²SCAN": -0.061, "TASK": -0.078, "LAK": -0.071}, {"member": "6.25% of the Al sites (1.5×10²¹ cm⁻³)", "note": "In HSE06, r²SCAN, TASK and LAK it has a moment. In HSE06, TASK and LAK other states lie between the host's edges, so the cell's own gap is narrower.", "HSE06": -0.12, "r²SCAN": -0.128, "TASK": -0.157, "LAK": -0.142}], "agreement": {"margin": 0.01, "all methods": {"on_each_member's_sign": {"agree": 3, "disagree": 0}, "on_each_pair's_order": {"agree": 3, "disagree": 0}}, "TASK against r²SCAN": {"on_each_member's_sign": {"agree": 3, "disagree": 0}, "on_each_pair's_order": {"agree": 3, "disagree": 0}, "mean_difference": -0.018, "mean_absolute_difference_as_percent_of_the_mean_size": 24.2, "mean_absolute_difference_in_changes_between_members_as_percent_of_their_mean_size": 22.3}, "LAK against r²SCAN": {"on_each_member's_sign": {"agree": 3, "disagree": 0}, "on_each_pair's_order": {"agree": 3, "disagree": 0}, "mean_difference": -0.01, "mean_absolute_difference_as_percent_of_the_mean_size": 13.5, "mean_absolute_difference_in_changes_between_members_as_percent_of_their_mean_size": 8.5}, "HSE06 against r²SCAN": {"on_each_member's_sign": {"agree": 2, "disagree": 0}, "on_each_pair's_order": {"agree": 1, "disagree": 0}, "mean_difference": 0.006, "mean_absolute_difference_as_percent_of_the_mean_size": 6.3, "mean_absolute_difference_in_changes_between_members_as_percent_of_their_mean_size": 6.0}}}, {"quantity": "the lattice's mean linear strain over the dopants' density, in Å³", "methods_and_checks": ["r²SCAN in VASP 6.6.1 (our patched build): the stress of an ordered supercell, relaxed at the undoped lattice, over the host's stiffness. Against measured lattices, for 17 dopants in Si, Ge, diamond, GaAs, GaSb and two oxides, the median error in the strain over the dopants' density was 0.25 Å³, or 9%, with every sign right, which passed our check. In those oxides, Nb's in SrTiO₃ was 1% too large, and Sn's in In₂O₃ 37% too small. It has no layered host."], "members": [{"member": "1.56% of the Al sites (3.8×10²⁰ cm⁻³)", "note": "In r²SCAN, TASK and LAK it has a moment. In TASK and LAK other states lie between the host's edges, so the cell's own gap is narrower.", "r²SCAN": -7.69}, {"member": "3.12% of the Al sites (7.6×10²⁰ cm⁻³)", "note": "In HSE06, r²SCAN, TASK and LAK it has a moment. In HSE06, TASK and LAK other states lie between the host's edges, so the cell's own gap is narrower.", "r²SCAN": -7.64}, {"member": "6.25% of the Al sites (1.5×10²¹ cm⁻³)", "note": "In HSE06, r²SCAN, TASK and LAK it has a moment. In HSE06, TASK and LAK other states lie between the host's edges, so the cell's own gap is narrower.", "r²SCAN": -7.65}]}]}